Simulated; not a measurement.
{"reaction": "LaCp2(NCO) → LaCp2 + NCO", "what": "Loss of NCO from bis(cyclopentadienyl)(isocyanato)lanthanum as a radical, in the gas", "ligands": {"Cp": "cyclopentadienyl", "NCO": "isocyanato"}, "about": "Each species is calculated as one uncharged molecule in vacuum, in its lowest form found, whatever its form in a real solid, liquid or vapour. Molecules are chosen to fill series, and some have never been made.", "series": ["Loss of NCO from MCp2(NCO) as a radical, in the gas", "Loss of X from LaCp2X as a radical, in the gas", "Loss of NCO from La(NCO)Z2 as a radical, in the gas"], "method": {"program": "The DFT code, in Gaussian basis sets, with all electrons and scalar relativity (X2C).", "structures": "Shapes, conformers and spins were searched with the learned potential OrbMol-v2. The lowest few of each spin were then relaxed in PBE0-D3(BJ), which also gave the harmonic vibrations. That used x2c-TZVPPall on C and H, and the energies' basis on other atoms.", "energies": "Single points on those structures, each with a search for lower electronic states, in x2c-TZVPPall (quadruple zeta from K on) with added diffuse functions, and with no counterpoise correction. Open shells are unrestricted, and so is a singlet where that lowers it. Each species has the spin that is lowest in ωB97M-V, which is the main method. ωB97M(2) is a double hybrid. Its second-order term can fail badly for a partly filled d shell, above all in the first row.", "CCSD(T)": "On restricted Hartree–Fock orbitals, in x2c-TZVPPall, plus MP2's change on going to x2c-QZVPPall with added diffuse functions. Hf to Hg instead have cc-pwCVTZ-PP and cc-pwCVQZ-PP, with core potentials. The valence is correlated, with any shells just under it, and the rest is frozen. It isn't extrapolated to a complete basis.", "thermal_terms": "An ideal gas at 1 bar, of rigid rotors with PBE0-D3(BJ)'s unscaled harmonic vibrations. The entropy of modes under about 100 cm⁻¹ is damped by Grimme's formula. Only one conformer counts, so entropies and free energies of floppy molecules are rough. All the methods share these terms, and the spin–orbit shift.", "charges_and_bond_orders": "Intrinsic charges and spin populations come from the DFT code's own form of intrinsic atomic orbitals, and bond orders are Wiberg–Mayer indices in similar orbitals.", "spin_orbit_coupling": "Its shift is that of self-consistent two-component PBE0, in a triple-zeta basis with spin–orbit core potentials on heavy atoms. A light degenerate radical has its first-order lowering instead, and a free F, Cl or Br atom has its hydride's shift plus that lowering (an atom's from the DFT code's built-in PBE atom)."}, "check_against_measurements": "This reaction counts as unchecked, as the check had too few cases like it. On 30 measured transition metals' bond enthalpies (nearly all to F, Cl or methyl, and none of them to Zr or Hf), ωB97M-V is off by a mean of 18 kJ/mol (4.8%), and passes the marks that were set beforehand.", "check_of_the_search": "Of 139 random reactions that were searched again, with 2.5 times the effort and other random starts, 0 of 263 species and 2 of 32 saddles came out over 4 kJ/mol lower. The largest fall in a barrier was 41 kJ/mol (13%). The reaction enthalpies moved by a mean of 0.1 kJ/mol (0.04%). That leaves out 1 whose repeat hadn't ended.", "doubts": ["Some of these results are doubtful; see the notes after them."], "products_less_reactants": {"enthalpy_at_298_K_kJ_per_mol": {"ωB97M-V": 519.4, "PBE0-D3(BJ)": 501.3, "r²SCAN-D4": 493.9, "ωB97M(2)": 513.9, "CCSD(T)": 517.2}, "its_parts_kJ_per_mol": {"ωB97M-V electronic energy": 528.1, "spin–orbit shift": -0.8, "PBE0-D3(BJ) zero-point energy": -7.4, "heating to 298 K": -0.6}, "ωB97M-V_Gibbs_energy_at_1_bar_kJ_per_mol": {"298 K": 472, "500 K": 437, "700 K": 402}, "D3(BJ)_dispersion's_part_of_PBE0's_value_kJ_per_mol": 8.1}, "the_broken_bond_in_PBE0-D3(BJ)": {"ligand": "NCO", "distances_Å": {"La–N": 2.331}, "bond_order": 0.73, "relaxed_force_constant_N_per_m": 162, "ligand's_intrinsic_charge_e": -0.52, "ligand's_Bader_charge_e": -0.79, "electronic_energy_to_part_the_unrelaxed_fragments_kJ_per_mol": 514, "their_relaxation_afterwards_kJ_per_mol": {"the rest": -3, "the ligand": -2}}, "ceilings_on_the_rate": {"method": "A rough ceiling, as no path was searched: the equilibrium constant, times the rate at which the two products would rejoin if every collision of hard spheres 5 Å across did so, and at most kT/h. A barrier to rejoining, a change of spin or the need to line up makes the real rate lower, perhaps by powers of ten. It's the forward rate alone, in the high-pressure limit, so a small molecule at a reactor's pressure can be far slower, and a surface far faster. The rates aren't checked against measurements, and an error of 10 kJ/mol changes one 8-fold at 300 °C. The methods share their entropies, whose error can be tenfold too, and isn't in the spread.", "200 °C": {"log10_of_the_rate_per_s": {"ωB97M-V": -39.0, "PBE0-D3(BJ)": -37.0, "r²SCAN-D4": -36.2, "ωB97M(2)": -38.4, "CCSD(T)": -38.8}, "spread_across_methods_in_powers_of_ten": 2.8, "in_ωB97M-V": {"set_by": "the products' parting", "ΔH_kJ_per_mol": 518, "log10_of_the_prefactor_of_exp(−ΔH/RT)_per_s": 18.2}}, "300 °C": {"log10_of_the_rate_per_s": {"ωB97M-V": -28.9, "PBE0-D3(BJ)": -27.3, "r²SCAN-D4": -26.6, "ωB97M(2)": -28.4, "CCSD(T)": -28.7}, "spread_across_methods_in_powers_of_ten": 2.3, "in_ωB97M-V": {"set_by": "the products' parting", "ΔH_kJ_per_mol": 517, "log10_of_the_prefactor_of_exp(−ΔH/RT)_per_s": 18.2}}, "400 °C": {"log10_of_the_rate_per_s": {"ωB97M-V": -21.9, "PBE0-D3(BJ)": -20.5, "r²SCAN-D4": -19.9, "ωB97M(2)": -21.4, "CCSD(T)": -21.7}, "spread_across_methods_in_powers_of_ten": 2.0, "in_ωB97M-V": {"set_by": "the products' parting", "ΔH_kJ_per_mol": 516, "log10_of_the_prefactor_of_exp(−ΔH/RT)_per_s": 18.2}}}, "species": [{"species": "LaCp2(NCO)", "name": "bis(cyclopentadienyl)(isocyanato)lanthanum", "formula": "C11H10LaNO", "spin": "singlet", "starts_relaxed": {"by the learned potential": 32, "by DFT, until clearly higher": 3}, "in_PBE0-D3(BJ)": {"bonds_to_the_centre": [{"ligand": "Cp", "count": 2, "binds": "by 5 of its 5 possible donor atoms", "distances_Å": {"La–C": [2.791, 2.792, 2.793, 2.799, 2.799]}, "sum_of_those_bonds'_orders": 1.09, "ligand's_intrinsic_charge_e": -0.36}, {"ligand": "NCO", "count": 1, "distances_Å": {"La–N": 2.331}, "bond_order": 0.73, "relaxed_force_constant_N_per_m": 162, "ligand's_intrinsic_charge_e": -0.52}], "angles_degrees": {"Cp–La–Cp": [128], "Cp–La–N": [116]}, "centre's_charge_e": {"intrinsic": 1.25, "Bader": 1.99}, "dipole_moment_D": 4.32, "highest_filled_level_eV": -6.82, "orbital_gap_eV": 5.09, "zero_point_energy_kJ_per_mol": 470.8, "entropy_at_298_K_J_per_mol_K": 515, "strongest_harmonic_infrared_bands_[cm⁻¹,km/mol]": [[293, 121], [791, 337], [796, 92], [1039, 72], [2298, 2129]], "atoms_Å": "La 0.000 0.000 0.000; C 0.242 -0.647 2.712; C 1.110 -1.535 2.052; C 2.194 -0.789 1.535; C 1.995 0.561 1.882; C 0.784 0.651 2.600; H -0.678 -0.913 3.212; H 0.981 -2.606 1.974; H 3.044 -1.188 1.000; H 2.657 1.381 1.648; H 0.365 1.552 3.027; C -0.022 0.569 -2.738; C -0.194 1.816 -2.114; C 1.014 2.150 -1.460; C 1.935 1.110 -1.692; C 1.292 0.127 -2.470; H -0.766 0.042 -3.318; H -1.091 2.419 -2.142; H 1.211 3.062 -0.914; H 2.956 1.075 -1.340; H 1.742 -0.786 -2.836; O -4.372 -1.737 -0.138; C -3.282 -1.298 -0.107; N -2.169 -0.850 -0.076"}}, {"species": "LaCp2", "name": "bis(cyclopentadienyl)lanthanum", "formula": "C10H10La", "spin": "doublet", "⟨S²⟩_in_ωB97M-V": 0.751, "starts_relaxed": {"by the learned potential": 32, "by DFT, until clearly higher": 2}, "in_PBE0-D3(BJ)": {"bonds_to_the_centre": [{"ligand": "Cp", "count": 1, "binds": "by 5 of its 5 possible donor atoms", "distances_Å": {"La–C": [2.745, 2.759, 2.76, 2.773, 2.783]}, "sum_of_those_bonds'_orders": 1.26, "ligand's_intrinsic_charge_e": -0.35}, {"ligand": "Cp", "count": 1, "binds": "by 5 of its 5 possible donor atoms", "distances_Å": {"La–C": [2.728, 2.752, 2.758, 2.793, 2.802]}, "sum_of_those_bonds'_orders": 1.25, "ligand's_intrinsic_charge_e": -0.35}], "angles_degrees": {"Cp–La–Cp": [129]}, "centre's_charge_e": {"intrinsic": 0.71, "Bader": 1.33}, "centre's_intrinsic_spin_population": 0.95, "dipole_moment_D": 2.79, "highest_filled_level_eV": -3.16, "orbital_gap_eV": 1.9, "zero_point_energy_kJ_per_mol": 436.6, "entropy_at_298_K_J_per_mol_K": 441, "strongest_harmonic_infrared_bands_[cm⁻¹,km/mol]": [[261, 32], [764, 126], [778, 149], [796, 33], [1033, 91]], "atoms_Å": "La 0.000 0.000 0.000; C 1.328 -2.401 0.289; C 1.629 -1.962 -1.016; C 0.455 -2.049 -1.793; C -0.576 -2.543 -0.972; C -0.040 -2.754 0.316; H 2.026 -2.481 1.109; H 2.596 -1.629 -1.365; H 0.362 -1.790 -2.837; H -1.592 -2.738 -1.283; H -0.574 -3.156 1.167; C 0.038 2.046 -1.839; C -0.129 2.722 -0.611; C 1.061 2.590 0.130; C 1.968 1.827 -0.629; C 1.338 1.495 -1.848; H -0.683 1.994 -2.641; H -1.011 3.268 -0.305; H 1.253 3.006 1.110; H 2.974 1.563 -0.339; H 1.782 0.935 -2.658"}}, {"species": "NCO", "name": "the neutral radical of the isocyanato ligand", "formula": "CNO", "smiles": "[N]=C=O", "spin": "doublet", "⟨S²⟩_in_ωB97M-V": 0.764}], "notes_on_the_results": {"doubts": ["CCSD(T) is unsure for LaCp2, whose T1 diagnostic is 0.070."]}, "run_times": ["search over shapes, conformers and spins, with the learned potential OrbMol-v2, 3 runs (3 to 24 atoms): 10 to 246 s each on 4 vCPUs (AMD EPYC).", "PBE0-D3(BJ) relaxations and vibrations, in the DFT code, 2 runs (21 to 24 atoms): 525 to 768 s each on 16 vCPUs (AMD EPYC).", "single points in four functionals, with PBE0's charges and bond orders, in the DFT code, 2 runs (21 to 24 atoms): 221 to 377 s each on 16 vCPUs (AMD EPYC).", "PBE0-D3(BJ) relaxations and vibrations, in the DFT code (3 atoms): 67 s on 4 vCPUs (Intel Xeon).", "single points in four functionals, with PBE0's charges and bond orders, in the DFT code (3 atoms): 20 s on 4 vCPUs (AMD EPYC).", "PBE0 single points without and with spin–orbit coupling, in the DFT code, 2 runs (21 to 24 atoms): 43 to 123 s each on 8 vCPUs (AMD EPYC).", "CCSD(T) in a triple-zeta basis, and MP2 in a quadruple-zeta one, in the DFT code (24 atoms): 67 s on one H200.", "CCSD(T) in a triple-zeta basis, and MP2 in a quadruple-zeta one, in the DFT code (21 atoms): 235 s on one H100.", "PBE0 single points without and with spin–orbit coupling, in the DFT code (3 atoms): 14 s on 4 vCPUs (AMD EPYC).", "CCSD(T) in a triple-zeta basis, and MP2 in a quadruple-zeta one, in the DFT code (3 atoms): 20 s on 4 vCPUs (AMD EPYC).", "PBE0-D3(BJ) single points of the two unrelaxed fragments, in the DFT code (21 atoms): 80 s on 8 vCPUs (AMD EPYC)."]}